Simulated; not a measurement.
{"formula": "SbSI", "space_group": "Pnma", "property": "relaxed structure and ground state", "method": {"name": "revPBE+D3", "program": "dft", "in_general": "The crystal is relaxed with density functional theory in a plane-wave PAW code, using revPBE+D3, with spin. That is revPBE, a GGA functional, with the D3(BJ) correction for dispersion forces. DFT starts from a learned potential's guess (PET-MAD or PET-OMat) where that lies near the starting structure, and from the starting structure too where the guess goes far. A few collinear magnetic orders are tried wherever a moment survives, and the relaxation keeps the starting symmetry unless such an order lowers it. All this is at 0 K, for perfectly ordered crystals, without zero-point energy, spin–orbit coupling or a Hubbard U.", "caveats": ["Spin–orbit coupling, which is left out, may narrow this gap. In our tests on 207 iodides, pooled over methods from PBE and r²SCAN to hybrids and G₀W₀, it took 0.2 eV off the gap in the median, and up to 0.5."]}, "structure": {"cell": {"a": 8.305, "b": 4.046, "c": 9.915}, "sites": [["Sb", "4c", 0.1336, 0.25, 0.1221], ["S", "4c", 0.3426, 0.25, 0.4467], ["I", "4c", 0.0033, 0.25, 0.6686]], "relaxed_in": "revPBE+D3", "starting_structure": "a measured one from the Crystallography Open Database", "before_relaxation": {"space_group": "Pnma", "cell": {"a": 8.52, "b": 4.1, "c": 10.13}, "sites": [["Sb", "4c", 0.1189, 0.25, 0.1243], ["S", "4c", 0.3404, 0.25, 0.4502], ["I", "4c", 0.008, 0.25, 0.6724]]}}, "values": {"volume_Å3_per_atom": 27.76, "density_g_per_cm3": 5.6, "formation_energy_eV_per_atom": -0.377, "band_gap_eV": 1.54, "least_direct_gap_eV": 1.61, "magnetic_order": "none"}, "measured": ["Measured at an unlisted temperature: a = 8.520 Å, b = 4.100 Å and c = 10.130 Å (Kikuchi et al., Journal of the Physical Society of Japan 23, 337, 1967; COD 1537520). The relaxed volume is 5.8% smaller. In the measured cell, the relaxed fractional coordinates put every atom within 0.13 Å of its measured place."], "notes_on_the_results": {"notes": ["Relaxed SbSI: space group Pnma, 12 atoms in the primitive cell, 27.76 Å³ per atom, 5.60 g/cm³", "Neighbours: Sb has 3 S (1 at 2.51 and 2 at 2.68 Å) and 4 I (2 at 3.11 and 2 at 3.66 Å) [1 more S at 3.66 Å]. S has 3 Sb (1 at 2.51 and 2 at 2.68 Å). I has 4 Sb (2 at 3.11 and 2 at 3.66 Å, the nearest two 81° apart). The shortest Sb–Sb distance is 3.86 Å.", "The strongest bonds, judged by their lengths, form chains, and the shortest contact between those is S–I at 3.58 Å.", "Formation energy: −0.377 eV per atom, from rhombohedral Sb (space group R-3m), orthorhombic S₈ (space group Fddd) and solid I₂ (space group Cmce).", "Magnetism: no moments survive from a start with parallel spins.", "Band gap (revPBE+D3): 1.54 eV, indirect, from the zone-boundary point k = (0, 0.5, 0.5) to a point near k = (0.31, 0, 0.44). The least direct gap is 1.61 eV, at a point near k = (0.27, 0, 0.43). Spin–orbit coupling, which is left out, may narrow this gap. In our tests on 207 iodides, pooled over methods from PBE and r²SCAN to hybrids and G₀W₀, it took 0.2 eV off the gap in the median, and up to 0.5. Here k is in the reciprocal axes of the conventional cell."]}, "run_times": {"this_calculation": ["revPBE+D3 single point (12 atoms, 36 k-points, spin-polarised): 17 s on 4 vCPUs (Intel Xeon).", "revPBE+D3 relaxation, 2 runs (12 atoms, 36 k-points): 13 s (2 steps) and 2.1 min (13 steps) on 4 vCPUs.", "revPBE+D3 relaxation (12 atoms, 126 k-points, 4 steps): 18 s on 16 vCPUs (Intel Xeon).", "revPBE+D3 single point with band energies, 5 runs (12 atoms, 36 k-points): from 10 s (bands at 20 k-points) to 21 s (bands at 69 k-points) on 4 vCPUs (Intel Xeon), summing to 73 s.", "s-dftd3, D3 dispersion energies at several volumes (12 atoms): 2 s on 4 vCPUs (AMD EPYC).", "Together these used 20 vCPU-minutes."]}}